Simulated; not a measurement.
{"formula": "Cu4MnS4", "space_group": "I-42m", "property": "electric field gradients and quadrupole couplings", "method": {"name": "r²SCAN", "program": "dft", "known_error": "In our tests on 74 crystals, none a known magnet or with a U, 83 quadrupole couplings lay typically 10% from the measured ones, but small ones can be far off, and in four salts with nearly degenerate d orbitals Fe's Mössbauer splittings were mostly 1.6 to 3 times too large."}, "notes": ["The gradients are for atoms at rest. Vzz is the tensor's principal value of largest size. A coupling is the size of eQVzz/h, for the isotope's tabulated quadrupole moment Q (Stone, IAEA, INDC(NDS)-0833, 2021). A site's number counts its element's sites in the structure's order.", "The gradients are those of the magnetic state, whose order, uneven filling of the orbitals or slight distortion can give a site a gradient or an asymmetry that the structure's symmetry forbids. Where it makes a site's atoms differ, the largest is given. An NQR line leaves out the hyperfine field of that order, which would split it.", "The remaining notes are on the crystal's structure and ground state.", "r²SCAN can give a metal moments that are too large, or that the real one lacks, and can choose the wrong order."], "caution": "Some of these results are doubtful; see the notes after them.", "values": {"sites": {"Cu1": {"Vzz_1e21_V_per_m2": -1.31, "asymmetry": 0.21, "Vzz_axis": "at right angles to c", "isotope": "63Cu", "quadrupole_coupling_size_MHz": 6.99, "highest_NQR_line_MHz": 3.52}, "Cu2": {"Vzz_1e21_V_per_m2": -0.47, "asymmetry": 0.88, "Vzz_axis": "along c", "isotope": "63Cu", "quadrupole_coupling_size_MHz": 2.48, "highest_NQR_line_MHz": 1.39}, "Mn": {"Vzz_1e21_V_per_m2": 0.65, "asymmetry": 0.0, "isotope": "55Mn", "quadrupole_coupling_size_MHz": 5.21, "highest_NQR_line_MHz": 1.56}, "S": {"Vzz_1e21_V_per_m2": 2.25, "asymmetry": 0.35, "isotope": "33S", "quadrupole_coupling_size_MHz": 3.77, "highest_NQR_line_MHz": 1.92}}}, "structure": {"cell": {"a": 5.347, "c": 10.594}, "sites": [["Cu", "4c", 0, 0.5, 0], ["Cu", "4e", 0, 0, 0.2545], ["Mn", "2a", 0, 0, 0], ["S", "8i", 0.2481, 0.2481, 0.126]], "relaxed_in": "r²SCAN", "starting_structure": "a calculated one, made by putting other elements into a structure from the Materials Project or the Crystallography Open Database and relaxing it with the learned potential PET-OMat"}, "ground_state": {"method": "r²SCAN", "program": "dft", "energy_above_hull_meV_per_atom": 16, "magnetic_order": "ferromagnetic"}, "notes_on_the_results": {"notes": ["By Löwdin's projections, Cu1's d orbitals hold 9.71 electrons, and dxy + dx²−y² − (dxz + dyz)/2 − dz² is −0.01, with z along the axis of Vzz; Cu2's d orbitals hold 9.70 electrons, and dxy + dx²−y² − (dxz + dyz)/2 − dz² is −0.01, with z along the axis of Vzz. These counts move charge from anions to cations, so they compare only between sites with like neighbours, and to about 0.03 electron. A positive imbalance makes Vzz more positive, but uneven p orbitals, which aren't counted, often outweigh it.", "At Mn and S, a coarser mesh of k-points may change the gradient by up to a quarter, or by 0.04 × 10²¹ V/m² where it is small.", "Where the asymmetry is near 1, Vzz's sign and axis say little.", "The remaining notes are on the crystal's structure and ground state.", "The Mn ions lie on a symmetry axis and, by a rough count from the net moment, may have their d level partly filled. Uniform strains that split it led to no clearly lower state, but no run started from a Jahn–Teller distortion that alternates from ion to ion. So r²SCAN could have missed a gap that needs such a distortion, or an order of the orbitals or charges."]}, "run_times": {"this_property": ["r²SCAN single point with electric field gradients, 2 runs (9 atoms, spin-polarised): 34 s (1,152 k-points) and 1.7 min (15×15×15 k-mesh) on 16 vCPUs (AMD EPYC).", "r²SCAN single point (9 atoms, 600 k-points, spin-polarised): 77 s on 4 vCPUs (AMD EPYC).", "Together these used 41 vCPU-minutes."]}}